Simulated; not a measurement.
{"formula": "Ba2P2S6", "space_group": "P2_1/c", "property": "dielectric response", "method": {"name": "r²SCAN perturbation theory for the field, and r²SCAN+rVV10 finite displacements for the vibrations, at 0 K", "program": "dft", "known_error": "In our tests against measurements, in r²SCAN, electronic permittivities of main-group and closed-shell compounds were typically 4% too high (65 crystals), and static ones under 20 were 4% off (85, mostly measured at room temperature)."}, "notes": ["The indices and the reflectance, at normal incidence, hold well below the gap and above the vibrations, and the polarisability is by Clausius and Mossotti's relation. A single permittivity is a mean over directions, and the single index and the reflectance follow from the mean electronic permittivity. The principal indices are listed lowest first, and the birefringence is their spread.", "Tensors have x along a and y in the plane of a and b, and a Born tensor is that of the atom at its site's listed position, with a row for each direction of the field. An element's sites are numbered in the structure's order.", "The listed frequencies are harmonic, at Γ and transverse, with each degenerate set given once. Stability away from Γ wasn't calculated.", "The remaining notes are on the crystal's structure and ground state.", "The gap in r²SCAN+rVV10 is typically 20 to 30% too narrow, by our tests."], "structure": {"cell": {"a": 6.738, "b": 7.568, "c": 11.951, "beta": 123.17}, "sites": [["Ba", "4e", 0.2103, 0.0932, 0.2497], ["P", "4e", 0.1067, 0.6154, 0.061], ["S", "4e", 0.1369, 0.2054, 0.9622], ["S", "4e", 0.283, 0.7023, 0.9784], ["S", "4e", 0.3136, 0.5265, 0.2508]], "relaxed_in": "r²SCAN+rVV10", "starting_structure": "a measured one from the Crystallography Open Database"}, "values": {"static_permittivity": 8.51, "electronic_permittivity": 4.64, "ionic_permittivity": 3.87, "refractive_index": 2.16, "principal_refractive_indices": [2.116, 2.145, 2.204], "birefringence": 0.088, "reflectance_below_the_gap": 0.134, "electronic_polarisability_Å3_per_formula_unit": 33.4, "static_permittivity_tensor": [[8.92, 0, -0.32], [0, 8.3, 0], [-0.32, 0, 8.32]], "electronic_permittivity_tensor": [[4.72, 0, -0.13], [0, 4.48, 0], [-0.13, 0, 4.74]], "born_charges_e": [{"site": "Ba", "mean": 2.67, "tensor": [[2.73, 0.11, -0.13], [0.13, 2.48, -0.18], [0, -0.3, 2.79]]}, {"site": "P", "mean": 1.97, "tensor": [[2.19, -0.26, -0.29], [-0.35, 1.68, -0.47], [-0.31, -0.42, 2.04]]}, {"site": "S1", "mean": -1.54, "tensor": [[-1.56, 0.49, 0.24], [0.52, -1.78, -0.02], [0.25, -0.01, -1.27]]}, {"site": "S2", "mean": -1.54, "tensor": [[-1.96, -0.12, 0.27], [-0.21, -1.14, 0.08], [0.19, 0, -1.52]]}, {"site": "S3", "mean": -1.56, "tensor": [[-1.39, -0.06, -0.09], [-0.08, -1.24, 0.24], [-0.13, 0.43, -2.04]]}], "infrared_active_frequencies_cm-1": [69, 76, 77, 94, 98, 103, 107, 116, 127, 138, 139, 161, 164, 166, 170, 234, 237, 252, 256, 284, 287, 446, 447, 585, 588, 602, 607], "permittivity_that_each_adds": [0.02, 0.09, 0.02, 0.38, 0.91, 0.67, 0.1, 0.7, 0.02, 0.28, 0.0, 0.0, 0.04, 0.02, 0.0, 0.0, 0.08, 0.07, 0.01, 0.04, 0.09, 0.03, 0.02, 0.03, 0.12, 0.09, 0.03], "other_optical_frequencies_cm-1": [51, 62, 70, 72, 74, 98, 101, 110, 121, 128, 140, 144, 189, 196, 197, 203, 205, 205, 258, 258, 273, 277, 383, 385, 561, 562, 577, 581, 589, 608], "highest_polar_longitudinal_frequency_cm-1": 623}, "ground_state": {"method": "r²SCAN+rVV10", "program": "dft", "energy_above_hull_meV_per_atom": 0, "magnetic_order": "none"}, "notes_on_the_results": {"notes": ["Of the 3.87 that the ions add to the mean permittivity, 0.91 comes from the vibration at 98 cm⁻¹ (kinetic energy 51% Ba, 37% S and 12% P), 0.70 from that at 116 cm⁻¹ (42% S, 40% Ba and 17% P) and 0.67 from that at 103 cm⁻¹ (46% S, 36% Ba and 18% P). The lowest vibration that adds 0.1 or more is at 94 cm⁻¹ (52% S, 31% Ba and 16% P), and adds 0.38. The polar vibrations' mean frequency, weighted by what each adds and taken over inverse squares, is 113 cm⁻¹.", "The lowest optical vibration's kinetic energy is 77% Ba and 21% S, and the highest one's 65% P and 35% S.", "The structure's symmetry forbids piezoelectricity."]}, "run_times": {"this_property": ["r²SCAN+rVV10 finite-difference Γ-point phonons with their ground state (20 atoms, 24 k-points): 2.1 min on 16 vCPUs (AMD EPYC).", "r²SCAN DFPT permittivity and Born charges with their ground state (20 atoms, 24 k-points, further k-points of its own for the field's response): 24 s on 16 vCPUs (AMD EPYC).", "Together these used 41 vCPU-minutes."]}}